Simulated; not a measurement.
{"formula": "Ag4AuZn2", "space_group": "Pbam", "property": "Mössbauer parameters", "of": {"nucleus": "197Au"}, "method": {"name": "r²SCAN", "program": "dft", "known_error": "Those of linear gold(I) were 11 to 38% too small, and those of square-planar gold(III) up to 1.9 mm/s off, most of all where the measured one is near zero."}, "notes": ["Spin–orbit coupling is left out, which can move the gradients at and beside Au. In our tests it moved some heavy elements' by next to nothing, and Bi's in Bi₂Se₃ by over half."], "caution": "The crystal's structure or ground state is in some doubt; see the notes after the results.", "values": {"sites": {"Au": {"isomer_shift_mm_per_s": null, "quadrupole_splitting_mm_per_s": 1.12, "Vzz_1e21_V_per_m2": 10.5, "asymmetry": 0.11, "Vzz_axis": "at 67° to its shortest bond (to Zn)"}}}, "structure": {"cell": {"a": 5.36, "b": 10.332, "c": 4.265}, "sites": [["Ag", "4g", 0.0247, 0.3586, 0], ["Ag", "4h", 0.1335, 0.8037, 0.5], ["Au", "2a", 0, 0, 0], ["Zn", "4h", 0.2219, 0.5489, 0.5]], "relaxed_in": "r²SCAN", "starting_structure": "a calculated one from the Alexandria database"}, "ground_state": {"method": "r²SCAN", "program": "dft", "energy_above_hull_meV_per_atom": 71, "magnetic_order": "none"}, "notes_on_the_results": {"notes": ["The parameters are for atoms at rest. Velocities are for the γ ray of 77.3 keV. The splitting has the sign of eQVzz, for the ground level's tabulated quadrupole moment Q of +547 mb (Stone, IAEA, INDC(NDS)-0833, 2021).", "At Au the isomer shift comes out as +2.23 mm/s.", "At Au, a coarser mesh of k-points changes the quadrupole splitting by 0.12 mm/s.", "By Löwdin's projections in the DFT code, Au's d orbitals hold 9.80 electrons, and dxy + dx²−y² − (dxz + dyz)/2 − dz² is −0.03, with z along the axis of Vzz. These counts move charge from anions to cations, so they compare only between sites with like neighbours, and to about 0.03 electron. A positive imbalance makes Vzz more positive, but uneven p orbitals, which aren't counted, often outweigh it.", "The isomer shift is against a source in Pt, from the density at the nucleus by a straight line that is fitted to the measured shifts of 12 sites. It misses those by nearly a fifth of their range, so the shift isn't given as a value.", "The remaining notes are on the crystal's structure and ground state.", "The crystal's relaxation moved far from the starting structure.", "The crystal's relaxation began in space group P2_1/c with 14 atoms in the primitive cell, and ended within 0.03 Å of the higher symmetry of space group Pbam."]}, "run_times": {"this_property": ["r²SCAN single point with electric field gradients (14 atoms, 792 k-points): 58 s on 4 vCPUs (Intel Xeon).", "r²SCAN single point with electric field gradients on a coarser k-mesh as a check (14 atoms, 378 k-points): 52 s on 4 vCPUs (Intel Xeon).", "r²SCAN single point (14 atoms, 378 k-points): 43 s on 16 vCPUs (Intel Xeon).", "Together these used 19 vCPU-minutes."]}}